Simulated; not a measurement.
{"formula": "La2AuSn", "space_group": "Amm2", "property": "optical response and colour of a metal", "method": {"name": "r²SCAN", "program": "dft", "known_error": "In our tests on 21 metals, its reflectance near 633 nm missed the measured one by 4 percentage points in the median, but by 19 to 28 in copper, TiN and AuAl₂, and in an earlier test by 38 in VN."}, "notes": ["The spectrum is that of independent particles, without local fields or spin–orbit coupling. The free electrons' damping isn't calculated, but taken as 0.1 eV. The transitions between bands are smeared by 0.1 eV, and their lifetimes, which would smooth peaks and dips, are left out.", "A reflectance is a flat surface's at normal incidence, and the colour is that of its mirror reflection in daylight. They and ε are means over polarisations. The film is free-standing and has that mean ε, and the sunlight is AM1.5G. The sphere is far smaller than the wavelength, and a value for a range is a mean over photon energy.", "r²SCAN puts the filled d bands of Au too high, so any transitions from them begin too low, in a true metal by some tenths of an eV. r²SCAN misplaces the f levels of La, so the transitions from or to them are unreliable.", "The lowest plasmon is taken as the first energy at which ε₁ rises through zero with an ε₂ under 2, or under 5 if that zero is sharp. The strongest peak of energy loss can lie far higher. Over 8 eV ε₁ often grazes zero, so the plasmon can be many eV wide, and another zero could have counted. Its energy hasn't been tested against measurement."], "structure": {"cell": {"a": 4.622, "b": 4.479, "c": 11.757}, "sites": [["La", "2a", 0, 0, 0], ["La", "2b", 0.5, 0, 0.2756], ["Au", "2a", 0, 0, 0.7278], ["Sn", "2b", 0.5, 0, 0.5612]], "relaxed_in": "r²SCAN", "starting_structure": "a calculated one from the Open Quantum Materials Database"}, "values": {"unscreened_plasma_energy_of_free_electrons_eV": 2.44, "least_unscreened_plasma_energy_over_polarisations_eV": 1.83, "polarisation_of_plasmon_and_onset": "along b", "lowest_plasmon_eV": 12.09, "interband_onset_eV": null, "reflectance_percent": {"450 nm": 47, "550 nm": 50, "633 nm": 49, "650 nm": 50}, "permittivity_at_633_nm": {"ε1": 1.4, "ε2": 18}, "interband_ε2": {"0.5 eV": 35, "0.75 eV": 20, "1 eV": 20, "1.25 eV": 27, "1.5 eV": 22, "2 eV": 17, "3 eV": 9.1, "5 eV": 10}, "colour_CIELAB": {"L*": 76, "a*": -1, "b*": 3, "C*": 3}, "sunlight_absorbed_by_an_opaque_piece_percent": 50, "daylight_through_a_10_nm_film_percent": 29, "width_of_hyperbolic_range_eV": 0.0, "absorption_of_a_small_sphere_in_water_um2_per_um3": {"400 to 700 nm": 20, "700 to 1350 nm": 5.4}, "mean_interband_ε2_from_800_to_2500_nm": 24}, "ground_state": {"method": "r²SCAN", "program": "dft", "energy_above_hull_meV_per_atom": 40, "magnetic_order": "none"}, "notes_on_the_results": {"notes": ["The free electrons' plasma energy is 2.44 eV (2.5 along a, 2.9 along b and 1.8 along c). The plasmon is given for light polarised along b, where the crystal conducts best. That polarisation's ε₁ first rises through zero at 0.86 eV, but with an ε₂ of 13 that is too damped to count as a plasmon. The lowest zero that is sharp, or has little loss, is the plasmon at 12.09 eV.", "Up to 8 eV, the mean ε₂ of the transitions between bands has local peaks of 27 at 1.3 eV and 11 at 4.8 eV. For light polarised along b, the ε₂ of the transitions between bands is already over 1 at 0.3 eV, the lowest energy that is looked at, so no onset is given. A clear window, in which it stays under 1 just above the plasmon, is looked for only where the plasmon lies under 5 eV.", "At 633 nm, by axis, ε is 1.4 + 16i along a, 2.4 + 13i along b and 0.28 + 24i along c. Depending on the polarisation, it reflects 48% along a, 44% along b and 56% along c, a contrast of 12 points.", "Between 0.5 and 5 eV, a small sphere of it in water absorbs with its most prominent peak at 3.24 eV, where its cross-section for each volume is 44 μm² per μm³ and ε is −1.3 + 5.9i for the polarisation that absorbs most. The sphere's plasmon needs ε₁ near −3.5 and a small ε₂.", "From 1.98 eV to 2.67 eV, ε₁ is negative for one polarisation and positive for another, and that is the widest of several such stretches. But to count as hyperbolic it has to be larger in size than ε₂ in both, and no such range is 0.05 eV wide. Within that stretch it comes nearest at 2.17 eV, where ε is 1.2 + 15i along a, 2.7 + 14i along b and −3.9 + 19i along c."]}, "run_times": {"this_property": ["r²SCAN single point with independent-particle optics (4 atoms, 480 k-points, 240-point k-mesh for the optics, 86 bands, k·p interpolation between the k-points): 74 s on 4 vCPUs (AMD EPYC)."]}}